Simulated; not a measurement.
{"formula": "BaAgAu2Zn", "space_group": "I-4m2", "property": "relaxed structure and formation energy", "method": {"name": "r²SCAN", "program": "dft", "known_error": "On alloys and other crystals with few anions or none in our tests, it missed measured formation enthalpies by 0.05 eV per atom and volumes by 1.5% on average. Its competing phases and elements may have used any of our builds. Put on one zero, their energies agreed within 0.13 meV per atom in nine of ten, but about one magnetic run in fifty ended in another state."}, "notes": ["A learned potential took the relaxation's first steps, and DFT finished it. No distortion of lower symmetry was looked for, except any that an order of spins or orbitals brings, so the crystal may be unstable against one.", "The values with spin–orbit coupling rest on a further run, with no atom moved. All the others leave it out.", "The hull is built from a list of measured and predicted phases of these elements, in the same method. Most of those were relaxed by a learned potential and then loosely by DFT, which in a few left the potential's cell as it was.", "In our tests the cohesive energies of 22 transition metals missed by 0.4 eV per atom on average, and a compound carries its elements' errors in proportion.", "The states at the Fermi level are averaged over about 0.1 eV.", "The formation energy is relative to bcc Ba, fcc Ag, fcc Au and hcp Zn.", "Our list of phases has no other structure of this formula, so none was compared."], "structure": {"cell": {"a": 4.475, "c": 11.85}, "sites": [["Ba", "2a", 0, 0, 0], ["Ag", "2c", 0, 0.5, 0.25], ["Au", "4e", 0, 0, 0.3825], ["Zn", "2d", 0, 0.5, 0.75]], "relaxed_in": "r²SCAN", "before_relaxation": {"source": "a calculated one from the Alexandria database", "space_group": "I-4m2", "cell": {"a": 4.612, "c": 11.614}, "sites": [["Ba", "2a", 0, 0, 0], ["Ag", "2c", 0, 0.5, 0.25], ["Au", "4e", 0, 0, 0.3804], ["Zn", "2d", 0, 0.5, 0.75]]}}, "values": {"formation_energy_eV_per_atom": -0.455, "energy_above_hull_meV_per_atom": 69, "cohesive_energy_eV_per_atom": 3.1, "band_gap_eV": 0.0, "states_at_fermi_level_per_eV_per_atom": 0.46, "unenhanced_sommerfeld_coefficient_mJ_per_K2_per_mol_of_atoms": 1.08, "density_g_per_cm3": 9.86, "volume_Å3_per_atom": 23.73, "magnetic_order": "none", "formation_energy_with_spin_orbit_eV_per_atom": -0.458, "band_gap_with_spin_orbit_eV": 0.0, "states_at_fermi_level_with_spin_orbit_per_eV_per_atom": 0.44, "dimensions_of_bonding": 3, "is_polar": false, "nearest_neighbours_Å": {"Ag–Au": 2.73, "Au–Zn": 2.73, "Ba–Au": 3.46}, "neighbours": {"Ba": "8 Au at 3.46 Å, 4 Ag at 3.71 Å and 4 Zn at 3.71 Å", "Ag": "4 Au at 2.73 Å, 4 Zn at 3.16 Å and 4 Ba at 3.71 Å [distorted cuboctahedron]", "Au": "2 Ag at 2.73 Å, 2 Zn at 2.73 Å, 1 Au at 2.78 Å and 4 Ba at 3.46 Å", "Zn": "4 Au at 2.73 Å, 4 Ag at 3.16 Å and 4 Ba at 3.71 Å [distorted cuboctahedron]"}, "lowest_mixture_of_other_formulas": [{"formula": "Ba2Au5Zn5", "space_group": "Amm2", "share_of_atoms": 0.48, "formation_energy_eV_per_atom": -0.537, "structure_is_by_analogy": true}, {"formula": "Ba2AgAu3", "space_group": "Fmmm", "share_of_atoms": 0.24, "formation_energy_eV_per_atom": -0.703, "structure_is_from": "Alexandria"}, {"formula": "Ag", "share_of_atoms": 0.16}, {"formula": "BaAu2", "space_group": "P6/mmm", "share_of_atoms": 0.12, "formation_energy_eV_per_atom": -0.816, "structure_is_from": "the Materials Project"}], "energy_above_that_mixture_meV_per_atom": 69}, "notes_on_the_results": {"notes": ["No lower state came from starting with parallel spins."]}, "run_times": {"relaxation_and_ground_state": ["The learned potential PET-MAD, first guess at the structure, which DFT may not use (5 atoms): 10 s on 4 vCPUs (Intel Xeon).", "r²SCAN single point, 5 runs (5 atoms): from 8 s (75 k-points, spin-polarised) to 18 s (864 k-points) on 4 vCPUs (AMD EPYC), summing to 64 s.", "r²SCAN relaxation (5 atoms, 400 k-points, 5 steps): 25 s on 4 vCPUs (AMD EPYC).", "r²SCAN single point with band energies (5 atoms, 400 k-points, bands at 172 k-points): 35 s on 4 vCPUs (AMD EPYC).", "r²SCAN single point with density of states (5 atoms, 147 k-points, 1,176-point k-mesh for the density of states): 21 s on 4 vCPUs (AMD EPYC).", "r²SCAN+SOC single point with density of states (5 atoms, 147 k-points, 1,176-point k-mesh for the density of states): 18 s on 16 vCPUs (AMD EPYC).", "Together these used 15 vCPU-minutes."]}}